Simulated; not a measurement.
{"formula": "Cu4TiS4", "space_group": "I-42m", "property": "orbital make-up of the electronic states", "method": {"name": "r²SCAN, with Löwdin's projections of the states", "program": "our DFT code", "known_error": "In our tests on 61 crystals, our DFT code and VASP agreed within 0.05 eV on a centre and 1 point on a share nine times in ten, but another choice of orbitals often changes a share by 10 to 60% of itself, and typically moves a centre by 0.1 eV, or by 0.3 for an early metal's d and 0.7 for a metal's p."}, "notes": ["Our DFT code projects the states on free atoms' orbitals, made orthogonal by Löwdin's method, and our own script averages over energy, so counts and shares are approximate.", "A shell's centre is the mean energy of the middle 80% of its filled states, over all its element's atoms, and its marks are the means around their 10% and 90% points. Its count includes its share of the bonds, so a formally empty shell has one too.", "Energies are from the valence-band top, and states are counted down to −12 eV, or −17 for Ti 3d and S 3p. A shell may have gaps between its marks, so its centre is a mean and needn't be a level. Weight in a distant band can pull a mark far out, and the centre too.", "The shares of the highest filled and the lowest empty state are means over any states that are degenerate with them. Those within 0.3 eV can differ, since a flatter band nearby can outweigh that state.", "The rest of the states lies in shells that aren't named, such as most elements' outer s, or in no orbital, as between the atoms. Most metals' empty p shells aren't projected on, so their neighbours' counts and shares take in part of that weight.", "The remaining notes are on the crystal's structure and ground state.", "r²SCAN puts Cu's and Ag's filled d levels too high, so such a compound's gap is typically 0.6 to 1.1 eV too narrow, and can close."], "structure": {"cell": {"a": 5.412, "c": 10.557}, "sites": [["Cu", "4c", 0, 0.5, 0], ["Cu", "4e", 0, 0, 0.2583], ["Ti", "2a", 0, 0, 0], ["S", "8i", 0.2442, 0.2442, 0.1253]], "relaxed_in": "r²SCAN", "starting_structure": "a calculated one from the Materials Project"}, "values": {"filled_shells": {"Cu 3d": {"electrons_per_atom": 9.7, "centre_eV": -2.05, "lower_mark_eV": -4.0, "upper_mark_eV": -0.8}, "Ti 3d": {"electrons_per_atom": 3.0, "centre_eV": -2.88, "lower_mark_eV": null, "upper_mark_eV": -0.5}, "S 3p": {"electrons_per_atom": 4.8, "centre_eV": -4.04, "lower_mark_eV": -5.7, "upper_mark_eV": -0.7}}, "shares_within_0.3_eV_of_the_valence_band_top_percent": {"Cu 3d": 50, "S 3p": 37, "Ti 3d": 9, "the rest": 4}, "shares_within_0.3_eV_of_the_conduction_band_bottom_percent": {"Ti 3d": 60, "S 3p": 14, "Cu 3d": 6, "the rest": 19}, "shares_of_the_highest_filled_state_percent": {"S 3p": 49, "Cu 3d": 48, "Ti 3d": 1, "the rest": 3}, "shares_of_the_lowest_empty_state_percent": {"Ti 3d": 60, "S 3p": 10, "Cu 3d": 4, "the rest": 26}}, "ground_state": {"method": "r²SCAN", "program": "our DFT code", "energy_above_hull_meV_per_atom": 0, "magnetic_order": "none"}, "notes_on_the_results": {"notes": ["Part of Ti 3d lies far down, among the s bands, which pull its lower mark down to −7.5 eV, so that isn't given as a value."]}, "run_times": {"this_property": ["Our DFT code, r²SCAN single point with density of states (9 atoms, 5×5×5 k-mesh, 12×12×12 k-mesh for the density of states): 20 s on 16 vCPUs (AMD EPYC)."]}}